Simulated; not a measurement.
{"material": "A free film of polar orthorhombic (Pca2₁) ZrO2 with (001) faces, 6 layers of cations thick, at its crystal's own lattice, with 3 × (H2O taken up) on each face of the cell", "series": ["A free film of polar orthorhombic (Pca2₁) ZrO2 with (001) faces, 6 layers of cations thick, at its crystal's own lattice, with both faces ended alike. What changes is the ending.", "A free film of a compound in the phase polar orthorhombic (Pca2₁) with (001) faces, 6 layers of cations thick, at its crystal's own lattice, with 3 × (H2O taken up) on each face of the cell. What changes is the compound.", "A free film of ZrO2 with faces that come from the fluorite cube's {100}, 6 layers of cations thick, at its crystal's own lattice, with 3 × (H2O taken up) on each face of the cell. What changes is the phase and its face.", "A free film of polar orthorhombic (Pca2₁) ZrO2 with (001) faces, 6 layers of cations thick, at its crystal's own lattice, with n × (H2O taken up) on each face of the cell. What changes is the number n.", "A free film of polar orthorhombic (Pca2₁) ZrO2 with (001) faces, 6 layers of cations thick, at its crystal's own lattice, with 3 × (H2O taken up) on each face of the cell. What changes is what cancels the polarisation's bound charge."], "method": "Plane-wave PAW DFT in VASP 6.6.1, with static nuclei and a 600 eV cutoff, on a neutral periodic film of Zr12O30H12 with 14 Å of vacuum and a dipole correction. It was cut from the crystal's r²SCAN+rVV10 structure (indexed on a cell of 5.273, 5.062 and 5.085 Å at 90.0°, 90.0° and 90.0°), with a face of 5.062 × 5.273 Å at 90.0°. Energies are on a 2×2 k-mesh that is shifted off Γ. Levels are on a 2×2 one with Γ, which can miss a band's edge, and so are HSE06's energies, as differences from r²SCAN+rVV10's. One-shot HSE06 is HSE06's energy and levels on r²SCAN+rVV10's orbitals, without self-consistency. There is no vibrational energy, substrate or electrode. The learned potential PET-MAD, with an electrostatic term of ours, relaxed 1344 arrangements of a face on 1 cut of the crystal, with the inside held, and then 77 whole films. It also relaxed 2 starts made from the forms that like films take at another thickness or strain, in a smaller cell or in a like compound. With steps from PET-MAD, r²SCAN+rVV10 relaxed 5 structures, and this is the lowest. The others ended +0.13, +0.13, +0.14 and +0.16 eV from it. One that only DFT keeps may have little or no barrier against leaving its phase. No larger cell was searched, and no other phase unless this film or a like one fell into it. Every atom was free, with no symmetry. The other functionals' values are single points on that structure and on its crystal's. By our own marks, a film keeps its phase if at most a twentieth of its middle layers' bonds break, as few are new, and as vectors they lie within 0.35 Å of the crystal's on average. A bond that moves by over 1.2 Å counts as broken.", "known_errors": ["r²SCAN+rVV10's adsorption energies of water, with no vibrations, against 10 heats measured on oxides' powders: 39% off on average (our mark is 25%), and 10 are too large in size; the changes between them are 59% off (mark 50%), and 26 of 33 go the right way. This missed our marks.", "r²SCAN+rVV10's adsorption energies of water and ammonia, with no vibrations, against 6 from thermal desorption off single faces of TiO2 and MgO: 24% off on average (our mark is 25%), and 5 are too large in size; the changes between them are 40% off (mark 50%), and 6 of 6 go the right way. This met our marks.", "r²SCAN+rVV10's surface energies with water, against 7 measured on powders: 62% off on average (our mark is 25%), and 0 are too large in size; the changes between them are 92% off (mark 50%), and 13 of 17 go the right way. This missed our marks.", "The crystals' ionisation energies in HSE06, one-shot or self-consistent, against 9 from photoemission on oxides and GaN: 7% off on average (our mark is 10%), and 3 are too large in size; the changes between them are 71% off (mark 50%), and 24 of 27 go the right way. This missed our marks.", "A search with twice the effort, from another seed, found a lower form, by over 0.02 J/m², in 3 of 34 films with an ending or moved ions that keep their phase. The largest gain was 0.09 J/m², or 8% of their mean surface energy.", "The records give the forms so found, but a film with no such start may have missed as much.", "With hydrogen on the faces, the levels depend on which of several nearly tied arrangements is lowest. In 33 of our first 94 watered films with several forms, those within 0.1 eV of each other differed by over 0.5 eV in the vacuum's step, and by up to 1.9 eV, or 30% of an ionisation energy.", "In PBEsol, Quantum ESPRESSO's energies for each area differ from VASP's by 1.1% on average, in 82 of our bare films.", "On average over the 319 of our bare ZrO2 films that had both, one-shot HSE06 differs from self-consistent HSE06 by 0.2% in the energy for each area, +0.05 eV (+0.6%) in the ionisation energy and +0.12 eV (+2.4%) in the gap."], "doubts": ["Some of these results are doubtful; see the notes after them."], "thickness_at_the_crystal's_density_nm": 1.53, "r²SCAN+rVV10_phase": "Of the 42 bonds that its middle has as cut, it has broken 2, and it has made 4 new. As vectors they lie 0.56 Å from the crystal's. The coordination there is 6.7. So it has left its phase, as it was cut. Of the compound's crystals that we calculated, each turned and strained to fit, the nearest to its middle is monoclinic (P2₁/c), with the atoms a root-mean-square 0.18 Å off, and the next is non-polar orthorhombic (Pbcn), at 0.31 Å. That is no close fit.", "energies": {"about": "The film's energy over that of its crystal and the gases, for the area of its two faces, so it's their mean. The cell takes up 6 H2O, as free molecules at 0 K.", "excess_energy_J_per_m2": {"r²SCAN+rVV10": -0.523, "r²SCAN": -0.53, "PBEsol": -0.619, "LDA": -1.115, "one-shot HSE06": -0.424, "HSE06": -0.432}, "the_compound's_usual_phase": "monoclinic (P2₁/c)", "the_film's_energy_over_that_phase's_crystal_and_the_gases_meV_per_cation": {"r²SCAN+rVV10": -110.4, "r²SCAN": -97.3, "PBEsol": -119.7, "LDA": -269.6, "one-shot HSE06": -55.2, "HSE06": -57.4}, "its_own_crystal's_part_of_that_meV_per_cation": {"r²SCAN+rVV10": 34.8, "r²SCAN": 50.0, "PBEsol": 52.3, "LDA": 40.1, "one-shot HSE06": 62.4, "HSE06": 62.7}, "coverage": "11.24 × (H2O taken up) per nm²", "energy_of_the_change_from_the_bare_film_eV": {"for": "each (H2O taken up)", "r²SCAN+rVV10": -1.247, "r²SCAN": -1.087, "PBEsol": -1.107, "LDA": -1.562, "one-shot HSE06": -0.944, "HSE06": -0.949, "methods_agree_on_the_sign": "yes"}}, "r²SCAN+rVV10_stress": {"about": "The film's stress beyond its crystal's, as the mean of its two faces. It's positive where a face would shrink, and x is along the cell's first axis.", "excess_stress_N_per_m": {"xx": -5.73, "yy": -6.71, "xy": 0.07}}, "r²SCAN+rVV10_polarisation": {"the_crystal's_bound_charge_by_formal_charges": "0.91 e on each face of the cell (55 μC/cm²), positive on the bottom"}, "levels_eV": {"the_top's_vacuum_over_the_bottom's": {"r²SCAN+rVV10": -0.84, "r²SCAN": -0.84, "PBEsol": -0.83, "LDA": -0.85, "HSE06": -0.85}, "about_the_edges": "Against the vacuum beside each face. The film's own edges are its last filled and first empty levels, wherever in the film they lie.", "the_film's_own_edges": {"r²SCAN+rVV10": {"top": {"ionisation_energy": 5.22, "electron_affinity": 0.73}, "bottom": {"ionisation_energy": 6.06, "electron_affinity": 1.57}, "gap": 4.49}, "one-shot HSE06": {"top": {"ionisation_energy": 5.96, "electron_affinity": 0.71}, "bottom": {"ionisation_energy": 6.8, "electron_affinity": 1.55}, "gap": 5.25}, "HSE06": {"top": {"ionisation_energy": 5.93, "electron_affinity": 0.82}, "bottom": {"ionisation_energy": 6.78, "electron_affinity": 1.67}, "gap": 5.11}}}, "r²SCAN+rVV10_structure": {"about": "Coordinations are Hoppe's effective ones, with their weighted bond lengths. An anion's charge is Bader's, with its hydrogens'. A face's anions are those down to 1.2 Å under its outer layer of cations.", "space_group_within_0.05_A": "P1", "its_cut_leaves_two_like_faces": false, "the_crystal": {"coordination": 6.8, "bond_A": 2.148, "bader_charge_e": 2.68, "anions": ["4 O on 3 cations at 2.12 Å, -1.33 e", "4 O on 4 cations at 2.19 Å, -1.35 e"]}, "layers_of_cations_from_the_top": {"coordination": [6.7, 6.7, 6.7, 6.7, 6.7, 6.7], "bond_A": [2.135, 2.13, 2.128, 2.128, 2.129, 2.139], "bader_charge_e": [2.7, 2.68, 2.68, 2.68, 2.68, 2.7]}, "spacings_between_them_A": [2.774, 2.364, 2.806, 2.362, 2.776], "their_changes_from_the_crystal's_percent": [9.1, -7.0, 10.4, -7.1, 9.2], "each_face's_anions_and_any_foreign_ones_inside": {"top": ["2 O on 3 cations at 2.10 Å, -1.30 e", "4 OH on 2 cations at 2.19 Å, -0.70 e", "1 OH2 on 0 cations, -0.02 e"], "bottom": ["2 O on 3 cations at 2.09 Å, -1.30 e", "4 OH on 2 cations at 2.20 Å, -0.70 e", "1 OH2 on 0 cations, -0.01 e"]}, "cell_A": [[5.062, 0.0, 0.0], [0.0, 5.273, 0.0], [0.0, 0.0, 35.3]], "fractional_positions": {"H": "0.3296 0.9520 0.8010; 0.3605 0.0315 0.7588; 0.0832 0.3907 0.7467; 0.9708 0.9361 0.7463; 0.6761 0.6783 0.7169; 0.2901 0.1882 0.7109; 0.1859 0.3192 0.2833; 0.7092 0.7201 0.2770; 0.9831 0.0102 0.2629; 0.4645 0.1015 0.2516; 0.5747 0.4466 0.2326; 0.7351 0.3378 0.1990", "O": "0.2452 0.0468 0.7812; 0.9121 0.9039 0.7206; 0.0571 0.4032 0.7198; 0.4208 0.0495 0.7098; 0.5451 0.5489 0.7098; 0.9496 0.5198 0.6522; 0.0189 0.0207 0.6520; 0.5154 0.2874 0.6390; 0.4519 0.7874 0.6385; 0.9826 0.8105 0.5783; 0.9855 0.3106 0.5782; 0.4833 0.3486 0.5667; 0.4851 0.8486 0.5665; 0.0277 0.8816 0.5064; 0.9406 0.3817 0.5063; 0.5273 0.1205 0.4922; 0.4408 0.6201 0.4922; 0.9852 0.1529 0.4321; 0.9831 0.6533 0.4318; 0.4859 0.6904 0.4203; 0.4831 0.1897 0.4202; 0.9539 0.2122 0.3599; 0.0174 0.7132 0.3591; 0.4511 0.4766 0.3472; 0.5246 0.9764 0.3460; 0.0524 0.4500 0.2889; 0.9230 0.9493 0.2871; 0.4141 0.0946 0.2783; 0.5642 0.5934 0.2779; 0.5730 0.3161 0.2127", "Zr": "0.7625 0.2227 0.6847; 0.2075 0.7212 0.6843; 0.6994 0.5774 0.6060; 0.2691 0.0778 0.6059; 0.1970 0.5810 0.5390; 0.7715 0.0809 0.5390; 0.2720 0.9206 0.4595; 0.6968 0.4201 0.4595; 0.1988 0.4234 0.3928; 0.7709 0.9220 0.3924; 0.7085 0.2807 0.3144; 0.2709 0.7707 0.3135"}}, "notes_on_the_results": {"doubts": ["This film has left the phase that it was cut from, so its values are those of what it became, and its energy for each area isn't that phase's surface energy. ", "Some of its molecules are on no cation, and can turn at little cost, so its levels and the vacuum's step are those of just one of many nearly tied arrangements.", "The bare film leaves this phase, so the energy of the change from it includes that, and is only rough. "]}, "run_times": ["a crystal's r²SCAN+rVV10 relaxation in VASP, with steps from PET-MAD, 10 runs (12 to 24 atoms): 274 to 1,537 s each on 16 vCPUs (AMD EPYC, Intel Xeon).", "a search of the faces with the learned potential PET-MAD, 5 runs (36 to 54 atoms): 276 to 1,351 s each on 16 vCPUs (AMD EPYC, Intel Xeon).", "a film's r²SCAN+rVV10 relaxation in VASP, with steps from PET-MAD, 19 runs (36 to 54 atoms): 646 to 3,860 s each on 16 vCPUs (AMD EPYC, Intel Xeon).", "relaxations with the learned potential PET-MAD, 3 runs (36 to 54 atoms): 61 to 82 s each on 8 vCPUs (AMD EPYC).", "a film's single points in VASP, in r²SCAN+rVV10, r²SCAN, PBEsol and the LDA, with Bader's charges by critic2, 2 runs (36 to 54 atoms): 558 to 843 s each on 16 vCPUs (AMD EPYC).", "a film's one-shot HSE06 single point in VASP, after one in r²SCAN+rVV10, 2 runs (36 to 54 atoms): 393 to 565 s each on 16 vCPUs (AMD EPYC).", "a film's HSE06 single point in VASP, after one in r²SCAN+rVV10, 2 runs (36 to 54 atoms): 1,813 to 4,099 s each on 32 vCPUs (AMD EPYC).", "a crystal's single points in VASP, in r²SCAN+rVV10, r²SCAN, PBEsol and the LDA, with Bader's charges by critic2 (12 atoms): 222 s on 8 vCPUs (AMD EPYC).", "a crystal's one-shot HSE06 single point in VASP, after one in r²SCAN+rVV10, 3 runs (12 atoms): 152 to 197 s each on 8 vCPUs (AMD EPYC).", "a crystal's HSE06 single point in VASP, after one in r²SCAN+rVV10 (12 atoms): 718 s on 16 vCPUs (AMD EPYC).", "a crystal's single points in VASP, in r²SCAN+rVV10, r²SCAN, PBEsol and the LDA, with Bader's charges by critic2, 2 runs (12 atoms): 179 to 240 s each on 16 vCPUs (AMD EPYC).", "a crystal's HSE06 single point in VASP, after one in r²SCAN+rVV10, 2 runs (12 atoms): 1,148 to 1,197 s each on 32 vCPUs (AMD EPYC).", "a crystal's r²SCAN+rVV10 relaxation in VASP, with steps from PET-MAD, 2 runs (12 atoms): 330 to 446 s each on 8 vCPUs (Intel Xeon).", "a molecule's r²SCAN+rVV10 relaxation in VASP, and its single points in the other functionals (3 atoms): 457 s on 16 vCPUs (AMD EPYC)."]}